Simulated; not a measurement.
{"formula": "MgWO4", "space_group": "P2/c", "property": "the optical frequencies, with the atoms that move in each", "method": {"name": "lattice dynamics at Γ, starting from the crystal as relaxed in revTPSS", "program": "VASP 6.6.1", "run_in": "revTPSS", "as_run": ["VASP calculated the vibrations at Γ from displacements in revTPSS, for the relaxed crystal."], "in_general": "The harmonic frequencies at the zone centre of the primitive cell are calculated in the ground state's own method and magnetic order, for a metal or an insulator. They leave out the longitudinal shift, anharmonicity and the rest of the zone, so they can't show that a crystal is stable. Against 15 or more crystals' measurements, r²SCAN's and HSE06's highest frequency was typically 2 or 3% off, more if soft. Our DFT code gives the force constants, or VASP the forces on displaced atoms, from which our own scripts take them. The scripts impose the crystal's symmetry and the acoustic sum rule, and find the modes."}, "notes": ["VASP calculated the vibrations at Γ from displacements in revTPSS, for the relaxed crystal."], "structure": {"cell": {"a": 4.71, "b": 5.7, "c": 4.936, "beta": 90.56}, "sites": [["Mg", "2e", 0, 0.1715, 0.25], ["W", "2f", 0.5, 0.6818, 0.25], ["O", "4g", 0.2424, 0.1224, 0.5998], ["O", "4g", 0.2841, 0.393, 0.0644]], "relaxed_in": "revTPSS", "starting_structure": "a measured one from the Crystallography Open Database"}, "values": {"lowest_optical_vibration_at_Γ_in_cm⁻¹": 98, "highest_vibration_at_Γ_without_the_longitudinal_shift_in_cm⁻¹": 903}, "notes_on_the_results": {"notes": ["Optical vibrations at Γ in cm⁻¹, each with the element that has the largest share of its kinetic energy: 98 (90% W), 147 (80% W), 180 (49% O), 186 (72% O), 211 (53% O), 237 (75% O), 259 (79% Mg), 261 (82% Mg), 266 (84% O), 278 (45% Mg), 291 (65% O), 297 (71% Mg), 305 (95% O), 327 (93% O), 334 (90% O), 349 (94% O), 350 (68% Mg), 357 (62% Mg), 390 (67% O), 409 (96% O), 433 (97% O), 461 (94% O), 500 (96% O), 505 (97% O), 541 (99% O), 561 (89% O), 667 (96% O), 672 (95% O), 703 (97% O), 775 (89% O), 801 (92% O), 857 (99% O), 903 (96% O). In a polar crystal these are the transverse frequencies.", "Each element's frequency in cm⁻¹, if one of its atoms moved in every primitive cell, all in step, with the other atoms held, as a root mean square over sites and directions: Mg 298, W 253 and O 518. The root mean square of all the frequencies at Γ, with the three acoustic ones as zero, is 452 cm⁻¹."]}, "run_times": {"this_calculation": ["VASP, revTPSS forces in one displaced cell for Γ phonons, 18 runs (12 atoms, 72 k-points): 68 s to 2.2 min each on 16 vCPUs, summing to 30 min."]}}